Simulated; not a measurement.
{"guest": "C", "face": "TiN(100)", "about": "C on the face and between the atoms under it. That bears on whether it gathers at the face of a growing film of TiN, or is buried in it.", "coverage": "1 C atom in the cell, or 1.4 on each nm²", "method": "Plane-wave PAW DFT in VASP 6.6.1, with its usual datasets at 450 eV. rev-vdW-DF2 made the structures, from the proposals of the learned potential PET-MAD. RPBE, BEEF-vdW and r²SCAN+rVV10 are single points on those, with all lengths scaled to each one's own lattice. The face is an ideal one, in a small cell with no other defect, and energies are electronic unless they say otherwise. The slab is Ti48N48, 10.6 Å thick with its lowest 32 atoms held, in a cell of 0.72 nm² by 24.1 Å. Its k-mesh is 3×3 for structures and 4×4 shifted for energies, which are extrapolated from a Gaussian smearing of 0.2 eV, and have a dipole correction. The slab's runs have no spin, and each state was tested for a magnet from one start in rev-vdW-DF2. Against rev-vdW-DF2's, lengths are +1.1% in RPBE, +0.6% in BEEF-vdW, +0.0% in r²SCAN+rVV10. A depth is measured from the surface that a ball of radius 4 Å traces as it rolls over the film's nuclei. An atom is on the face where that is negative, shallow down to 2.15 Å, and deep from there to 4.3 Å.", "search": "PET-MAD relaxed 49 starts of the atom, on the face and under it, and found 9 minima that leave the other atoms on their sites. DFT relaxed the lowest few of each zone. A zone's state is the lowest that ended there. Any structure in which whole planes of the film had slid was set aside, even if lower, since these values are for the unfaulted film. PET-MAD then tried 19 bands between near minima, and 48 pushes of the atom. A top is the highest saddle that DFT converged on the lowest route that was found between two states, and was followed down on both sides. A route may begin at any site on the face whose depth is less than −0.8 Å, since moves along the face are taken to be easier. A lower state or route may exist, and a hop this near the face needn't have the bulk's barrier. Last, as a test, each buried state with a film atom over 0.6 Å off its clean site was shaken at random, by about 0.08 Å an atom, and relaxed again. One such shake can miss an unstable state.", "known_errors": ["Our check against measurements, mostly quoted ones, had only lone atoms in pure metals, with no halogen and only two on a lattice site. It added the interstitials' zero-point energies. For the deepest H's energy against the enthalpy of solution in the bulk, in 14 cases (H), rev-vdW-DF2 was off by a mean 0.11 eV (24% of their mean size), and by 21% in the changes between them, which met our mark. The first figure is 42% in RPBE, 52% in BEEF-vdW and 23% in r²SCAN+rVV10. For the face's state against the deepest, beside the enthalpy of segregation, in 15 cases (C, S, Si and H), rev-vdW-DF2 was off by a mean 0.29 eV (23% of their mean size), and by 56% in the changes between them, which missed our mark. The first figure is 25% in RPBE, 25% in BEEF-vdW and 30% in r²SCAN+rVV10. Those on a lattice site were off by 0.70 eV (50%) and 0.75 eV (79%), against measurements that we had marked beforehand as weak.", "For the barriers against measured ones, most of which are of diffusion in the bulk and were set beside the inner hop's, in 15 cases (C, H, N and O), rev-vdW-DF2 was off by a mean 0.24 eV (18% of their mean size), and by 34% in the changes between them, which missed our mark. The first figure is 17% in RPBE, 19% in BEEF-vdW and 19% in r²SCAN+rVV10.", "In random samples, the differences between a case's states and tops moved by a mean 0.01 eV (1% of their mean size) and at most 0.10 eV, in 174 cases, with two more k-points each way in rev-vdW-DF2. Lone atoms' formation energies then moved by a mean 0.01 eV (1% of their mean size) and at most 0.14 eV, in 171 cases. The Bader charges' grid wasn't tested.", "Our DFT code, a second code with its own datasets, differed on the energies between states and tops by a mean 0.02 eV (1% of their mean size) and at most 0.14 eV, in 122 cases, and in r²SCAN+rVV10 by a mean 0.02 eV (1% of their mean size) and at most 0.15 eV, in 122 cases. It didn't repeat the formation energies.", "On lattice sites, a larger slab moved those differences in rev-vdW-DF2 by a mean 0.11 eV (13% of their mean size) and at most 0.53 eV, in 18 cases, and the formation energies by a mean 0.09 eV (5% of their mean size) and at most 0.59 eV, in 20 cases.", "Between the atoms, a larger slab moved those differences in rev-vdW-DF2 by a mean 0.08 eV (4% of their mean size) and at most 0.37 eV, in 9 cases, and the formation energies by a mean 0.05 eV (4% of their mean size) and at most 0.20 eV, in 9 cases.", "With three times the starts, on the same potential, 1 of 119 states and 1 of 15 tops were new or over 0.05 eV lower."], "states": {"on the face": {"formation_energy_eV": {"from": "CH4 less 2 H2, in the gas", "rev-vdW-DF2": 3.37, "RPBE": 3.7, "BEEF-vdW": 3.42, "r²SCAN+rVV10": 3.53, "range": "0.33 eV, 9% of their mean size", "signs": "agree"}, "in_rev-vdW-DF2": {"depth_Å": -1.31, "height_over_the_clean_face's_outermost_atoms_Å": 1.13, "nearest_neighbours_Å": {"N": [1.31]}, "bader_charge_e": -0.05, "largest_move_of_a_film_atom_Å": 0.17, "strain_energy_of_the_film_without_its_guests_on_the_structures_mesh_eV": 0.49, "wavenumbers_cm-1": "192 195 985", "it_and_its_neighbours_Å": "C 0.00 0.00 1.13; N 0.00 0.00 -0.17"}}, "shallow": {"formation_energy_eV": {"from": "CH4 less 2 H2, in the gas", "rev-vdW-DF2": 2.72, "RPBE": 2.82, "BEEF-vdW": 2.65, "r²SCAN+rVV10": 2.83, "range": "0.18 eV, 7% of their mean size", "signs": "agree"}, "energy_over_that_on_the_face_eV": {"rev-vdW-DF2": -0.64, "RPBE": -0.88, "BEEF-vdW": -0.77, "r²SCAN+rVV10": -0.69, "range": "0.24 eV, 32% of their mean size", "signs": "agree"}, "in_rev-vdW-DF2": {"depth_Å": 0.05, "height_over_the_clean_face's_outermost_atoms_Å": 0.32, "nearest_neighbours_Å": {"N": [1.33], "Ti": [2.16, 2.16, 2.26, 2.26]}, "bader_charge_e": -0.54, "largest_move_of_a_film_atom_Å": 1.49, "strain_energy_of_the_film_without_its_guests_on_the_structures_mesh_eV": 3.24, "wavenumbers_cm-1": "315 467 961", "it_and_its_neighbours_Å": "C 0.00 0.00 0.32; N 0.71 -0.71 1.19; Ti 0.04 2.10 -0.17; Ti -2.10 -0.04 -0.17; Ti 2.23 -0.08 -0.06; Ti 0.08 -2.23 -0.06"}}, "deep": {"formation_energy_eV": {"from": "CH4 less 2 H2, in the gas", "rev-vdW-DF2": 5.96, "RPBE": 6.09, "BEEF-vdW": 5.9, "r²SCAN+rVV10": 6.22, "range": "0.32 eV, 5% of their mean size", "signs": "agree"}, "energy_over_that_on_the_face_eV": {"rev-vdW-DF2": 2.59, "RPBE": 2.39, "BEEF-vdW": 2.48, "r²SCAN+rVV10": 2.69, "range": "0.30 eV, 12% of their mean size", "signs": "agree"}, "in_rev-vdW-DF2": {"depth_Å": 2.19, "height_over_the_clean_face's_outermost_atoms_Å": -2.08, "nearest_neighbours_Å": {"N": [1.38], "Ti": [2.13, 2.13, 2.17, 2.21, 2.21, 2.3]}, "bader_charge_e": -0.8, "largest_move_of_a_film_atom_Å": 1.4, "strain_energy_of_the_film_without_its_guests_on_the_structures_mesh_eV": 4.91, "wavenumbers_cm-1": "457 563 903", "it_and_its_neighbours_Å": "C 0.00 0.00 -2.08; N -0.74 -0.75 -1.19; Ti 0.00 2.13 -2.17; Ti 2.13 0.00 -2.17; Ti 0.00 0.00 -4.25; Ti -2.20 0.01 -2.25; Ti 0.01 -2.21 -2.26; Ti 0.15 0.15 0.22"}}}, "barriers": {"rates": "By transition-state theory for one atom, at kT/h over the highest in free energy of the top and the two states, with no tunnelling or count of equivalent paths. Only that atom vibrates, harmonically and as in rev-vdW-DF2, with modes under 50 cm⁻¹ raised to that. At a top it has the two modes across its own motion.", "°C": [200, 300, 400], "from the face to the shallow state": {"route": "PET-MAD's route has 1 saddle.", "inward": {"barrier_eV": {"rev-vdW-DF2": 0.34, "RPBE": 0.03, "BEEF-vdW": 0.08, "r²SCAN+rVV10": 0.57, "range": "0.54 eV, 212% of their mean size"}, "rev-vdW-DF2_zero_point_change_to_the_top_eV": 0.0, "rev-vdW-DF2_prefactor_at_300_°C_per_s": "4.1e+12", "log10_rate_constant_per_s": {"rev-vdW-DF2": [9.0, 9.6, 10.1], "RPBE": [12.3, 12.4, 12.4], "BEEF-vdW": [11.8, 11.9, 12.0], "r²SCAN+rVV10": [6.6, 7.7, 8.4], "range": [5.7, 4.7, 4.0]}}, "outward": {"barrier_eV": {"rev-vdW-DF2": 0.99, "RPBE": 0.91, "BEEF-vdW": 0.85, "r²SCAN+rVV10": 1.26, "range": "0.41 eV, 41% of their mean size"}, "rev-vdW-DF2_zero_point_change_to_the_top_eV": -0.03, "rev-vdW-DF2_prefactor_at_300_°C_per_s": "1.0e+13", "log10_rate_constant_per_s": {"rev-vdW-DF2": [2.7, 4.6, 5.8], "RPBE": [3.6, 5.3, 6.4], "BEEF-vdW": [4.2, 5.8, 6.9], "r²SCAN+rVV10": [-0.2, 2.2, 3.8], "range": [4.4, 3.6, 3.1]}}, "top_in_rev-vdW-DF2": {"depth_Å": -1.02, "height_over_the_clean_face's_outermost_atoms_Å": 1.51, "nearest_neighbours_Å": {"N": [1.21], "Ti": [2.26]}, "bader_charge_e": 0.54, "largest_move_of_a_film_atom_Å": 1.2, "strain_energy_of_the_film_without_its_guests_on_the_structures_mesh_eV": 3.1, "wavenumbers_cm-1": "220 1080", "it_and_its_neighbours_Å": "C 0.00 0.00 1.51; N 0.00 -1.13 1.10; Ti 0.00 1.61 -0.09"}, "minima_on_its_two_sides_in_rev-vdW-DF2": {"outer": {"is": "on the face", "depth_Å": -1.12, "eV_against_the_top_on_the_structures_mesh": -0.01}, "inner": {"is": "shallow", "depth_Å": 0.06, "eV_against_the_top_on_the_structures_mesh": -0.94}}}, "from the shallow state to the deep state": "Unknown, which doesn't show that it's high. The search hadn't ended after 59 DFT calculations."}, "doubts": ["Some of these results are doubtful; see the notes after them."], "notes_on_the_results": {"doubts": ["The state on the face may be a magnet, as its test with spin gave no usable energy.", "The shallow state has one of the film's atoms 1.5 Å off its site, so its energy includes that rearrangement.", "The deep state has one of the film's atoms 1.4 Å off its site, so its energy includes that rearrangement."]}, "run_times": ["rev-vdW-DF2 single points on a crystal at several volumes in VASP (2 atoms): 486 s on 16 vCPUs (AMD EPYC).", "RPBE single points on a crystal at several volumes in VASP (2 atoms): 38 s on 16 vCPUs (AMD EPYC).", "BEEF-vdW single points on a crystal at several volumes in VASP (2 atoms): 399 s on 16 vCPUs (AMD EPYC).", "r²SCAN+rVV10 single points on a crystal at several volumes in VASP (2 atoms): 128 s on 16 vCPUs (AMD EPYC).", "a search with the learned potential PET-MAD, 5 runs (96 to 97 atoms): 28 to 1,829 s each on 16 vCPUs (AMD EPYC, Intel Xeon).", "rev-vdW-DF2 relaxation of a slab in VASP, with the learned potential PET-MAD choosing the steps, 9 runs (96 to 97 atoms): 1,135 to 5,204 s each on 16 vCPUs (AMD EPYC, Intel Xeon).", "rev-vdW-DF2 single point on a slab in VASP, with Bader's charges by critic2, 5 runs (96 to 97 atoms): 1,208 to 2,029 s each on 16 vCPUs (AMD EPYC, Intel Xeon).", "RPBE, BEEF-vdW and r²SCAN+rVV10 single points on a slab in VASP, 5 runs (96 to 97 atoms): 5,409 to 6,830 s each on 16 vCPUs (AMD EPYC, Intel Xeon).", "rev-vdW-DF2 test for spin in VASP (96 atoms): 16,120 s on 16 vCPUs (AMD EPYC).", "rev-vdW-DF2 test for spin, force constants of a guest, and single point without it in VASP, 4 runs (97 atoms): 7,829 to 24,290 s each on 16 vCPUs (AMD EPYC, Intel Xeon).", "rev-vdW-DF2 search for a saddle in VASP, with the learned potential PET-MAD choosing the steps, 3 runs (97 atoms): 3,491 to 4,239 s each on 16 vCPUs (AMD EPYC, Intel Xeon).", "rev-vdW-DF2 relaxations from a saddle's two sides in VASP, with the learned potential PET-MAD choosing the steps, 2 runs (97 atoms): 10,711 to 12,625 s each on 16 vCPUs (AMD EPYC, Intel Xeon).", "rev-vdW-DF2 band between two minima in VASP, with the learned potential PET-MAD choosing the steps, 2 runs (97 atoms): 20,701 to 29,068 s each on 32 vCPUs (AMD EPYC, Intel Xeon).", "rev-vdW-DF2 relaxation of a molecule, and its single points in four functionals, in VASP, 2 runs (2 to 5 atoms): 132 to 153 s each on 16 vCPUs (AMD EPYC)."]}